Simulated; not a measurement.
{"material": "amorphous SiO₂/largely crystalline HfO₂ with an oxide layer of 75% B and 25% In", "family": "dipole layers between amorphous silica and largely crystalline hafnia", "design": {"dopant": "B", "codopant": "In", "share": 25}, "added_cations_1e14_per_cm2": {"B": 5.44, "In": 1.81}, "method": "Learned potentials made this structure. NEP89 quenched the two films, and PET-MAD relaxed them, and then, with every mass set to 25 u, melted the middle of the stack at 5000 K, held it at 3200 K for 4.5 ps, cooled it to 1400 K in 9 ps and then to 100 K, and relaxed it. r²SCAN at 500 eV (PAW, Γ point, dipole correction) then relaxed it for up to 12 steps, towards 0.12 eV/Å. Atoms tagged 0 stayed where the potentials put them, and those tagged 2 moved as one body. The undoped stacks' and crystalline oxides' values were calculated beforehand in the DFT code, with the same PAW files. A threshold shift is the vacuum step of a blank, which is the same stack with a layer of HfO₂, less this stack's.", "check_against_measurements": "This method missed its check: for six elements, differences between mean shifts were 0.32 V off, where 0.25 was allowed and predicting no change gives 0.44. That supports a large change's direction, and not its size. The other quantities are unchecked. No measured shift was compared for B. No measured shift was compared for In.", "limits": "There is no silicon channel, gate metal or fixed charge, and the layer was put at the interface by hand. The potentials have no explicit long-range electrostatics. PET-MAD's energies favour large dipoles more than r²SCAN's do, so it probably exaggerates differences between layers. The slab's free faces can set its gap. The melt's height is fixed by an assumed volume for each oxide, which the added thickness mostly repeats.", "note": "This is one small glass. Its step scatters from glass to glass by 0.6 to 1.2 V, depending on the layer, so only the mean of many is a prediction. A state's shares are as the DFT code divides it among the atoms, and another division would give other shares.", "zero_of_the_shifts": "The blank only adds HfO₂ to HfO₂, which should shift nothing, yet its vacuum step lies 0.26 ± 0.05 V from that of the stack with no layer, for an unknown cause. So the zero of these shifts is unsure by about that much, and those from the blank were mostly more negative than the measured ones. This layer's mean shift is negative from the blank and positive from the stack with no layer, so the calculation doesn't show which way it moves a threshold.", "threshold_shift_of_all_cells_V": {"mean": -0.153, "standard_error": 0.076, "cells": 126, "mean_from_the_stack_with_no_layer": 0.111}, "r2SCAN": {"vacuum_step_hafnia_less_silica_eV": -1.653, "slab_gap_eV": 3.832, "highest_filled_state_shares": {"O": 0.96, "Si": 0.04, "Hf": 0.0, "B": 0.0, "In": 0.0}, "lowest_empty_state_shares": {"O": 0.54, "Si": 0.03, "Hf": 0.07, "B": 0.01, "In": 0.35}, "threshold_shift_V": 0.685, "largest_force_left_eV_per_angstrom": 0.21, "dopants": {"B": {"effective_coordination_number": 2.97, "oxygen_bond_angstrom": 1.37, "share_of_its_oxygens_on_Si": 0.44, "share_of_its_oxygens_on_Hf": 0.61}, "In": {"effective_coordination_number": 4.84, "oxygen_bond_angstrom": 2.145, "share_of_its_oxygens_on_Si": 0.38, "share_of_its_oxygens_on_Hf": 0.62}}, "Si_O_Si_bridges": 41, "oxygens_on_one_Si": 14, "O_O_bonds": 0}, "structure_from_the_learned_potentials": {"cell_angstrom": [10.5, 10.5, 29.0], "elements": "O O O Si O O Si O O Si Si Si O O Si Si O Si O Si O Si Si Si O O Si O Si O O O Si Si O O Si O O Si O O Si O O O O O O O O O O Si O Si Si O O Si O O O O O O O O Si O O O O Hf Hf O O O O O O O O Hf Hf O O Hf O O O Hf O O O O Hf Hf O O O O Hf O Hf O O O Hf O Hf Hf O O O O O Hf Hf Hf O O O Hf Hf O O Hf O Hf O O O Hf O Hf O O O O Hf O Hf O B O O B O In O In O O B B O O B O O O B O", "tags": "01101111001111000100001000001101110101111011110100001100111001111000101021211221222121121211111111222211122221221211122112212211122222112112221111111111111111111111", "positions_angstrom": [[9.99, 1.163, 5.473], [7.171, 1.518, 11.698], [3.67, 7.899, 12.148], [6.334, 0.602, 7.263], [10.25, 8.478, 9.423], [4.619, 3.425, 15.258], [9.62, 1.383, 14.059], [9.249, 7.437, 11.5], [8.33, 4.993, 7.966], [7.31, 4.896, 9.23], [0.079, 1.895, 9.436], [6.119, 9.242, 9.404], [7.408, 8.457, 9.898], [0.494, 3.05, 10.505], [10.016, 8.405, 7.854], [2.273, 7.023, 7.083], [2.165, 5.665, 6.185], [7.682, 7.372, 11.056], [5.89, 4.426, 8.549], [10.462, 2.546, 6.262], [2.137, 4.033, 8.254], [7.879, 7.685, 6.04], [4.012, 4.214, 11.637], [8.198, 4.75, 6.349], [9.816, 9.944, 7.353], [5.176, 10.099, 6.711], [4.969, 8.501, 6.933], [7.59, 0.715, 6.245], [6.771, 3.102, 11.748], [4.545, 5.43, 12.569], [8.616, 7.689, 7.477], [5.147, 3.088, 11.608], [1.068, 4.16, 11.547], [9.92, 8.822, 10.965], [2.608, 6.528, 8.608], [7.518, 3.744, 10.429], [9.007, 10.452, 6.028], [2.55, 3.667, 12.114], [3.828, 4.783, 10.141], [8.647, 0.997, 11.339], [2.485, 9.761, 14.615], [3.49, 7.952, 6.489], [4.147, 6.815, 13.284], [7.219, 6.118, 10.207], [9.088, 1.468, 9.868], [4.616, 6.622, 17.461], [8.546, 9.016, 5.276], [0.24, 4.742, 12.789], [6.987, 0.029, 8.628], [0.841, 7.789, 7.132], [8.214, 6.169, 5.506], [1.482, 3.083, 5.902], [5.335, 9.608, 10.768], [3.983, 9.429, 11.638], [6.249, 7.796, 6.195], [5.566, 3.624, 7.15], [2.468, 5.162, 9.385], [6.769, 7.465, 12.36], [2.907, 10.046, 10.615], [2.477, 4.132, 6.67], [10.492, 2.224, 7.845], [9.663, 1.583, 12.462], [8.791, 9.898, 11.404], [0.829, 9.448, 11.473], [3.072, 6.374, 14.437], [5.664, 2.043, 7.463], [4.088, 3.887, 6.522], [4.992, 8.235, 8.522], [0.934, 9.307, 14.797], [6.736, 4.058, 6.102], [1.336, 5.395, 10.508], [9.41, 3.754, 5.919], [3.573, 0.375, 21.71], [9.571, 10.194, 17.565], [2.161, 5.632, 22.195], [0.767, 9.136, 16.484], [9.758, 8.53, 18.802], [8.781, 2.133, 23.674], [8.783, 9.129, 23.676], [4.003, 3.734, 17.846], [1.046, 0.382, 21.91], [6.297, 3.883, 21.91], [0.724, 9.133, 23.722], [6.752, 3.616, 15.213], [10.077, 0.381, 23.302], [2.74, 2.156, 20.067], [2.06, 7.772, 17.984], [2.162, 9.132, 22.195], [7.756, 5.464, 20.062], [8.782, 5.633, 23.677], [4.112, 10.34, 12.97], [0.498, 3.107, 16.423], [7.968, 0.546, 18.542], [8.458, 9.645, 16.187], [5.986, 9.578, 17.045], [6.093, 5.395, 16.113], [3.949, 7.069, 19.449], [6.795, 10.495, 15.439], [8.825, 7.376, 21.717], [3.532, 9.129, 23.668], [8.825, 0.377, 21.719], [0.723, 2.133, 23.723], [0.844, 7.444, 19.643], [4.499, 9.083, 19.555], [4.59, 3.525, 19.72], [6.298, 0.384, 21.909], [3.572, 3.879, 21.712], [1.044, 3.882, 21.907], [4.825, 7.382, 23.297], [2.182, 2.18, 16.448], [7.413, 9.133, 22.202], [2.16, 2.133, 22.194], [4.942, 5.476, 19.901], [5.971, 2.132, 23.723], [2.246, 6.052, 19.976], [7.216, 8.931, 20.037], [6.378, 1.958, 16.523], [4.824, 0.381, 23.295], [10.077, 3.881, 23.301], [6.097, 10.179, 18.811], [9.965, 1.664, 17.452], [1.046, 7.381, 21.909], [6.298, 7.383, 21.912], [4.14, 1.99, 16.606], [4.825, 3.881, 23.296], [5.972, 5.631, 23.724], [9.898, 6.004, 19.485], [7.963, 2.561, 18.062], [10.453, 2.618, 14.677], [7.412, 2.133, 22.202], [3.53, 2.13, 23.665], [3.532, 5.633, 23.666], [0.725, 5.631, 23.721], [10.077, 7.381, 23.301], [9.226, 3.757, 19.062], [8.123, 7.344, 19.334], [3.574, 7.377, 21.71], [6.454, 2.784, 19.426], [8.094, 1.39, 14.624], [8.822, 3.88, 21.719], [7.412, 5.632, 22.204], [5.971, 9.134, 23.723], [3.086, 0.246, 19.593], [8.355, 3.706, 16.426], [9.003, 4.922, 19.664], [5.323, 7.514, 14.16], [4.498, 0.454, 15.193], [5.957, 6.318, 17.115], [1.417, 4.922, 16.033], [3.644, 5.129, 16.154], [7.088, 3.723, 13.238], [1.006, 5.949, 14.214], [1.865, 9.118, 20.173], [6.829, 9.302, 13.89], [3.678, 10.348, 14.261], [1.574, 10.232, 10.602], [4.603, 1.096, 18.53], [0.527, 7.911, 14.164], [1.836, 9.011, 17.409], [10.438, 0.017, 14.44], [2.364, 10.172, 17.801], [6.986, 6.906, 17.804], [6.366, 8.12, 13.485], [1.075, 0.64, 9.717]]}, "structure_after_r2SCAN": {"cell_angstrom": [10.5, 10.5, 29.0], "elements": "O O O Si O O Si O O Si Si Si O O Si Si O Si O Si O Si Si Si O O Si O Si O O O Si Si O O Si O O Si O O Si O O O O O O O O O O Si O Si Si O O Si O O O O O O O O Si O O O O Hf Hf O O O O O O O O Hf Hf O O Hf O O O Hf O O O O Hf Hf O O O O Hf O Hf O O O Hf O Hf Hf O O O O O Hf Hf Hf O O O Hf Hf O O Hf O Hf O O O Hf O Hf O O O O Hf O Hf O B O O B O In O In O O B B O O B O O O B O", "tags": "01101111001111000100001000001101110101111011110100001100111001111000101021211221222121121211111111222211122221221211122112212211122222112112221111111111111111111111", "positions_angstrom": [[9.99, 1.163, 5.473], [7.164, 1.476, 11.613], [3.682, 7.85, 12.057], [6.334, 0.602, 7.263], [10.259, 8.448, 9.418], [4.678, 3.379, 15.11], [9.659, 1.328, 13.951], [9.26, 7.406, 11.483], [8.33, 4.993, 7.966], [7.31, 4.896, 9.23], [0.106, 1.845, 9.409], [6.136, 9.229, 9.388], [7.423, 8.434, 9.873], [0.566, 2.968, 10.488], [10.016, 8.405, 7.854], [2.273, 7.023, 7.083], [2.165, 5.665, 6.185], [7.694, 7.358, 11.041], [5.89, 4.426, 8.549], [10.462, 2.546, 6.262], [2.137, 4.033, 8.254], [7.879, 7.685, 6.04], [4.052, 4.211, 11.604], [8.198, 4.75, 6.349], [9.816, 9.944, 7.353], [5.176, 10.099, 6.711], [4.969, 8.501, 6.933], [7.59, 0.715, 6.245], [6.796, 3.065, 11.671], [4.63, 5.414, 12.528], [8.616, 7.689, 7.477], [5.175, 3.076, 11.532], [1.094, 4.098, 11.524], [9.942, 8.792, 10.96], [2.608, 6.528, 8.608], [7.564, 3.715, 10.378], [9.007, 10.452, 6.028], [2.594, 3.673, 12.108], [3.832, 4.802, 10.126], [8.645, 0.962, 11.275], [2.503, 9.703, 14.583], [3.49, 7.952, 6.489], [4.176, 6.798, 13.207], [7.192, 6.096, 10.227], [9.109, 1.418, 9.811], [4.654, 6.553, 17.382], [8.546, 9.016, 5.276], [0.237, 4.639, 12.764], [6.987, 0.029, 8.628], [0.841, 7.789, 7.132], [8.214, 6.169, 5.506], [1.482, 3.083, 5.902], [5.367, 9.595, 10.754], [3.996, 9.388, 11.572], [6.249, 7.796, 6.195], [5.566, 3.624, 7.15], [2.466, 5.16, 9.377], [6.777, 7.45, 12.34], [2.931, 9.997, 10.538], [2.477, 4.132, 6.67], [10.492, 2.224, 7.845], [9.654, 1.6, 12.37], [8.813, 9.87, 11.399], [0.857, 9.431, 11.435], [3.097, 6.336, 14.346], [5.664, 2.043, 7.463], [4.088, 3.887, 6.522], [4.992, 8.235, 8.522], [0.946, 9.219, 14.605], [6.736, 4.058, 6.102], [1.328, 5.353, 10.502], [9.41, 3.754, 5.919], [3.549, 0.223, 21.576], [9.763, 10.205, 17.589], [2.136, 5.48, 22.061], [0.708, 8.919, 16.237], [9.786, 8.43, 18.727], [8.757, 1.981, 23.541], [8.759, 8.977, 23.542], [4.083, 3.636, 17.734], [1.021, 0.23, 21.776], [6.272, 3.732, 21.776], [0.699, 8.981, 23.588], [6.822, 3.568, 15.109], [10.053, 0.23, 23.168], [2.783, 2.008, 19.944], [2.041, 7.698, 17.812], [2.137, 8.98, 22.062], [7.718, 5.399, 19.939], [8.758, 5.482, 23.543], [4.109, 10.278, 12.914], [0.576, 3.065, 16.295], [8.136, 0.478, 18.551], [8.639, 9.742, 16.17], [6.191, 9.639, 17.132], [6.112, 5.357, 15.984], [3.995, 6.979, 19.384], [6.935, 10.443, 15.454], [8.8, 7.224, 21.584], [3.507, 8.978, 23.534], [8.801, 0.225, 21.585], [0.698, 1.981, 23.589], [0.862, 7.268, 19.476], [4.515, 9.057, 19.433], [4.552, 3.365, 19.617], [6.273, 0.232, 21.776], [3.548, 3.727, 21.578], [1.02, 3.73, 21.773], [4.8, 7.23, 23.163], [2.216, 2.058, 16.352], [7.389, 8.981, 22.069], [2.135, 1.981, 22.061], [4.933, 5.331, 19.804], [5.946, 1.98, 23.59], [2.282, 5.91, 19.803], [7.186, 8.851, 19.931], [6.435, 1.925, 16.459], [4.8, 0.229, 23.162], [10.053, 3.729, 23.167], [6.162, 10.335, 18.868], [9.976, 1.706, 17.365], [1.022, 7.229, 21.775], [6.274, 7.232, 21.778], [4.172, 1.926, 16.435], [4.8, 3.73, 23.162], [5.947, 5.48, 23.59], [9.878, 5.877, 19.354], [8.026, 2.448, 17.919], [10.547, 2.52, 14.577], [7.387, 1.981, 22.068], [3.506, 1.978, 23.532], [3.507, 5.481, 23.533], [0.7, 5.479, 23.588], [10.053, 7.229, 23.167], [9.123, 3.641, 19.028], [8.131, 7.304, 19.212], [3.55, 7.226, 21.577], [6.336, 2.284, 19.367], [8.146, 1.39, 14.558], [8.798, 3.728, 21.585], [7.388, 5.481, 22.07], [5.947, 8.982, 23.589], [3.014, 0.073, 19.417], [8.41, 3.683, 16.331], [8.944, 4.844, 19.549], [5.301, 7.548, 14.109], [4.548, 0.332, 15.143], [5.991, 6.266, 17.004], [1.489, 4.866, 15.932], [3.724, 5.083, 16.033], [7.14, 3.684, 13.148], [1.047, 5.905, 14.112], [1.96, 8.864, 20.066], [6.941, 9.225, 13.934], [3.706, 10.256, 14.212], [1.597, 10.187, 10.537], [4.403, 0.877, 18.229], [0.594, 7.854, 13.874], [1.606, 8.883, 17.289], [10.468, -0.061, 14.233], [1.635, 10.113, 17.914], [7.029, 6.839, 17.675], [6.395, 8.102, 13.473], [1.097, 0.58, 9.644]]}, "run_times": ["melt and quench of 2 cells with the learned potential PET-MAD, 64 runs (164 atoms): 2,029 to 5,369 s each on 4 vCPUs (AMD EPYC, Intel Xeon).", "r²SCAN relaxation, 127 runs (164 atoms): 110 to 740 s each on 16 vCPUs (AMD EPYC, Intel Xeon).", "HSE06 single point, 4 runs (164 atoms): 589 to 679 s each on 16 vCPUs (AMD EPYC)."]}